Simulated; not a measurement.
{"formula": "Mg2Cu2Al", "space_group": "Immm", "property": "orbital make-up of the electronic states", "method": {"name": "r²SCAN, with Löwdin's projections of the states", "program": "our DFT code", "known_error": "In our tests on 61 crystals, our DFT code and VASP agreed within 0.05 eV on a centre and 1 point on a share nine times in ten, but another choice of orbitals often changes a share by 10 to 60% of itself, and typically moves a centre by 0.1 eV, or by 0.3 for an early metal's d and 0.7 for a metal's p."}, "notes": ["Our DFT code projects the states on free atoms' orbitals, made orthogonal by Löwdin's method, and our own script averages over energy, so counts and shares are approximate.", "A shell's centre is the mean energy of the middle 80% of its filled states, over all its element's atoms, and its marks are the means around their 10% and 90% points. Its count includes its share of the bonds, so a formally empty shell has one too.", "Energies are from the Fermi level, and states are counted down to −12 eV, or −17 for Al 3p. A shell may have gaps between its marks, so its centre is a mean and needn't be a level. Weight in a distant band can pull a mark far out, and the centre too.", "Densities of states are of both spins, and are converged to about 5%, except beside narrow peaks and in dips. Those at the Fermi level are averaged over about 0.1 eV, so beside a steep edge they take in its tail."], "caution": "Some of these results are doubtful; see the notes after them.", "values": {"filled_shells": {"Cu 3d": {"electrons_per_atom": 9.8, "centre_eV": -3.52, "lower_mark_eV": -4.3, "upper_mark_eV": -2.7}, "Al 3p": {"electrons_per_atom": 3.3, "centre_eV": -3.03, "lower_mark_eV": -5.9, "upper_mark_eV": -0.5}}, "states_at_the_fermi_level_per_eV_per_atom": 0.29, "mean_states_per_eV_per_atom_in_ranges_from_the_fermi_level": {"−1.5 to 0 eV": 0.36, "−0.3 to 0 eV": 0.31, "0 to 0.3 eV": 0.27, "0 to 1.5 eV": 0.26}, "shares_at_the_fermi_level_percent": {"Al 3p": 34, "Cu 3d": 10, "the rest": 56}, "states_at_the_fermi_level_per_eV_per_atom_of_its_element": {"Cu 3d": 0.072, "Al 3p": 0.49}}, "structure": {"cell": {"a": 4.095, "b": 5.091, "c": 7.767}, "sites": [["Mg", "4i", 0, 0, 0.3065], ["Cu", "4g", 0, 0.26, 0], ["Al", "2b", 0, 0.5, 0.5]], "relaxed_in": "r²SCAN", "starting_structure": "a calculated one from the Alexandria database"}, "ground_state": {"method": "r²SCAN", "program": "our DFT code", "energy_above_hull_meV_per_atom": 64, "magnetic_order": "none"}, "notes_on_the_results": {"notes": ["Within 1.5 eV of the Fermi level the density of states, per eV and atom and averaged over about 0.1 eV, is highest (0.42) at −0.80 eV. Within 1.5 eV of the Fermi level it is lowest (0.23) at +1.30 eV.", "The rest of the states lies in shells that aren't named, such as most elements' outer s, or in no orbital, as between the atoms. At the Fermi level it is so large that the named shells are a poor description. Most metals' empty p shells aren't projected on, so their neighbours' counts and shares take in part of that weight."]}, "run_times": {"this_property": ["Our DFT code, r²SCAN single point with density of states (5 atoms, 10×10×10 k-mesh, 18×18×18 k-mesh for the density of states): 15 s on 16 vCPUs (AMD EPYC)."]}}